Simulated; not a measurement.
{"formula": "Tl3NbS4", "space_group": "I-43m", "property": "large polarons", "method": {"name": "r²SCAN+rVV10, by Fröhlich's model and Feynman's solution of it, from the band masses, the Born charges and the vibrations at Γ, with the response to a field in r²SCAN", "program": "dft", "known_error": "In our tests on six simple semiconductors and halides, the electrons' coupling lay within 20% of the value that follows from measurements in five (listed by Devreese, arXiv:cond-mat/0004497) and was half of it in CuCl (whose measured phonon we took from memory), and holes, edges of d or f bands and compounds of Pb, Bi or Po weren't tested."}, "notes": ["Spin–orbit coupling is left out. Where an edge is made of the levels of Tl, other than s levels, it can change that carrier's mass severalfold, and the other values change with the mass.", "Masses are in electron masses, at the polar phonons' energy from each band edge, and α is the Fröhlich coupling. The model leaves out short-range forces, which can trap a carrier whatever its α.", "The remaining notes are on the crystal's structure and ground state.", "The gap in r²SCAN+rVV10 is typically 20 to 30% too narrow, by our tests.", "With spin–orbit coupling a gap in r²SCAN+rVV10 is usually too narrow, so it needn't be nearer the real one than the gap without."], "structure": {"cell": {"a": 7.638}, "sites": [["Tl", "6b", 0, 0.5, 0.5], ["Nb", "2a", 0, 0, 0], ["S", "8c", 0.1726, 0.1726, 0.1726]], "relaxed_in": "r²SCAN+rVV10", "starting_structure": "a calculated one from the Materials Project"}, "values": {"electron_frohlich_coupling": 2.91, "electron_polaron_binding_meV": 56, "electron_polaron_mass_m_e": 2.6, "hole_frohlich_coupling": 2.53, "hole_polaron_binding_meV": 48, "hole_polaron_mass_m_e": 1.6, "mean_longitudinal_polar_phonon_meV": 18}, "ground_state": {"method": "r²SCAN+rVV10", "program": "dft", "energy_above_hull_meV_per_atom": 0, "magnetic_order": "none"}, "notes_on_the_results": {"notes": ["ε∞ is 6.71 and ε₀ is 17.7, and 1/ε∞ − 1/ε₀, as a mean over directions, is 0.0925. The longitudinal polar modes that screen most lie between 14 and 54 meV. One mean stands for them only roughly.", "Electrons, at N: the conductivity mass is 1.4, and α uses ⟨√m⟩² = 1.3. Summed over the polar modes, α is 2.91, and with a mean phonon of 18 meV the length √(ħ/2mω) is 12.7 Å. The polaron is bound by 55.9 meV, and its mass is 2.6. Another valley at H, 0.12 eV further from the gap, is left out.", "Holes, at N: the conductivity mass is 0.88, and α uses ⟨√m⟩² = 0.96. Summed over the polar modes, α is 2.53, and with a mean phonon of 18 meV the length √(ħ/2mω) is 14.7 Å. The polaron is bound by 48.4 meV, and its mass is 1.6. With the band's anisotropy, the coupling adds to the polaron's mass, to first order, as α = 2.86 would in a round band. By direction and band, the masses run from about 0.47 to 1.6 or more, so one mass stands for them only roughly.", "Each band within 0.12 eV of an edge is calculated out to 0.4 Å⁻¹ from it, and interpolated smoothly between the calculated directions. The conductivity mass is from the carriers' mean squared speed in those bands, by Boltzmann's weights. Their kT is set to two fifths of the phonons' energy, so that a parabolic band's current would be carried at that energy.", "For the coupling and the range of masses, a band is taken as a parabola in each direction, which understates α and the polaron's mass where it flattens further out. Where it doesn't reach the phonons' energy, the parabola is fitted where it comes nearest to that, and is rough. In the coupling, a split-off band counts by its Boltzmann factor at 300 K, or is left out if it's over 0.04 eV away and flat in some direction. A polaron's mass is the conductivity mass times the factor that Feynman's whole solution gives for the ellipsoid that best fits its band."]}, "run_times": {"this_property": ["r²SCAN+rVV10 finite-difference Γ-point phonons with their ground state (8 atoms, 4×4×4 k-mesh): 14 s on 16 vCPUs (AMD EPYC).", "r²SCAN DFPT permittivity and Born charges with their ground state (8 atoms, 4×4×4 k-mesh, further k-points of its own for the field's response): 48 s on 4 vCPUs (Intel Xeon Platinum 8375C).", "r²SCAN+rVV10 single point with band energies, 4 runs (8 atoms, 4×4×4 k-mesh): from 9 s (bands at 14 k-points) to 15 s (bands at 49 k-points) on 4 vCPUs (Intel Xeon), summing to 46 s.", "Together these used 10 vCPU-minutes."]}}